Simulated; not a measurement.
{"formula": "RbIn2AcI6", "space_group": "R3", "property": "Bader charges", "method": {"name": "r²SCAN+rVV10, with Bader's analysis of the density", "program": "our DFT code", "known_error": "In our tests on over 100 crystals, our DFT code's and VASP's mean charges of an element differed by 0.01 e in the median, and by about 0.3 e at most, in perchlorates, where our DFT code's match a calculation with all the electrons."}, "notes": ["A Bader charge is not an oxidation state: in a salt it's usually smaller, and in an alloy it also counts how the atoms share the space.", "Our own script averages the atoms' charges, and gives any maximum of the density on a bond between two like atoms of a non-metal or metalloid to those atoms.", "The values leave out spin–orbit coupling.", "The remaining notes are on the crystal's structure and ground state.", "The gap of a halide in r²SCAN+rVV10 is typically 25 to 35% too narrow, by our tests.", "With spin–orbit coupling a gap in r²SCAN+rVV10 is usually too narrow, so it needn't be nearer the real one than the gap without."], "caution": "The crystal's structure or ground state is in some doubt; see the notes after the results.", "structure": {"cell": {"a": 8.803, "c": 21.894}, "sites": [["Rb", "3a", 0, 0, 0], ["In", "3a", 0, 0, 0.2083], ["In", "3a", 0, 0, 0.7256], ["Ac", "3a", 0, 0, 0.5217], ["I", "9b", 0.0399, 0.3298, 0.1124], ["I", "9b", 0.0692, 0.7034, 0.2859]], "relaxed_in": "r²SCAN+rVV10", "starting_structure": "a calculated one from the Alexandria database"}, "values": {"mean_charges_e": {"Rb": 0.84, "In": 0.65, "Ac": 2.05, "I": -0.7}, "mean_basin_volumes_Å3": {"Rb": 29.8, "In": 33.2, "Ac": 27.6, "I": 56.1}}, "ground_state": {"method": "r²SCAN+rVV10", "program": "our DFT code", "energy_above_hull_meV_per_atom": 96, "magnetic_order": "none"}, "notes_on_the_results": {"notes": ["The basins leave out 6% of the cell, where the density is under 0.001 electrons per bohr³.", "The remaining notes are on the crystal's structure and ground state.", "The crystal's relaxation moved far from the starting structure."]}, "run_times": {"this_property": ["Our DFT code, r²SCAN+rVV10 single point with Bader charges (10 atoms, 98 k-points): 97 s on 4 vCPUs (Intel Xeon)."]}}